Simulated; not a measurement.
{"formula": "Ba6Sb3As", "space_group": "P2_1/c", "property": "spin–orbit splittings at the band edges", "method": {"name": "r²SCAN with spin–orbit coupling", "program": "dft", "known_error": "In our tests on 11 semiconductors with no atom heavier than tellurium, r²SCAN's split-off energies were typically 5% under the measured ones (in Carrier and Wei, arXiv:cond-mat/0403409), while its gaps are usually too narrow, and its spin splittings have had only one test against measurement (Sakano et al., arXiv:1205.3005)."}, "notes": ["The bands, and so the gap, were made self-consistent with spin–orbit coupling, with no atom moved.", "The crystal has an inversion, which with time reversal keeps every level twofold, so no band's spins are split.", "Coordinates of k are in the reciprocal axes of the conventional cell.", "The remaining notes are on the crystal's structure and ground state.", "Without spin–orbit coupling, a narrow gap in r²SCAN+rVV10 of a compound of Sb, Te, Hg or Tl can be too wide as well as too narrow."], "caution": "Some of these results are doubtful; see the notes after them.", "structure": {"cell": {"a": 8.447, "b": 9.091, "c": 14.573, "beta": 125.28}, "sites": [["Ba", "4e", 0.1226, 0.1811, 0.431], ["Ba", "4e", 0.2501, 0.6938, 0.427], ["Ba", "4e", 0.4059, 0.0765, 0.2571], ["Sb", "2a", 0, 0, 0], ["Sb", "4e", 0.2208, 0.081, 0.749], ["As", "2d", 0.5, 0, 0.5]], "relaxed_in": "r²SCAN+rVV10", "starting_structure": "a calculated one from the Alexandria database"}, "values": {"r²SCAN_gap_without_the_coupling_eV": 1.16, "r²SCAN_gap_with_the_coupling_eV": 1.09, "valence_top_at": "zone-boundary point k = (0.5, 0.5, −0.5)", "conduction_bottom_at": "Γ", "valence_spin_splitting_meV": 0, "valence_spin_splitting_coefficient_α_eV_Å": 0, "conduction_spin_splitting_meV": 0, "conduction_spin_splitting_coefficient_α_eV_Å": 0}, "ground_state": {"method": "r²SCAN+rVV10", "program": "dft", "energy_above_hull_meV_per_atom": 67, "magnetic_order": "none"}, "notes_on_the_results": {"notes": ["Without the coupling, the valence edge at Γ has three levels within 89 meV. With it, the second pair of levels there lies 43 meV lower than the first, and the third 147 meV lower. The closest fit to one threefold level has a split-off energy of 100 meV. That doesn't count as a value, since without the coupling another level lies only 54 meV beyond them, and may be among those pairs.", "Without the coupling, the conduction edge isn't a threefold level that lies clear of the other bands, so it gets no split-off energy."]}, "run_times": {"this_property": ["r²SCAN single point (20 atoms, 12 k-points): 20 s on 4 vCPUs (AMD EPYC).", "r²SCAN single point (20 atoms, 54 k-points): 18 s on 16 vCPUs (AMD EPYC).", "r²SCAN single point with band energies, 2 runs (20 atoms, 12 k-points): 22 s (bands at 27 k-points) and 29 s (bands at 55 k-points) on 16 vCPUs (AMD EPYC).", "r²SCAN+SOC single point with band energies (20 atoms, 12 k-points, with a search for the band edges over many further k-points): 38 s on 16 vCPUs (AMD EPYC).", "Together these used 30 vCPU-minutes."]}}